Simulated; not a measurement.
{"formula": "CsKSeS", "space_group": "P3m1", "property": "band gap", "method": {"name": "HSE06, without phonons or spin–orbit coupling, but for the values that name the coupling", "program": "dft", "known_error": "In our tests on 150 semiconductors to which it gave 1 to 4 eV, HSE06 missed the measured gap by 0.3 eV on average, and was up to about 1 eV too narrow in ionic ones."}, "notes": ["In our tests on 16 gaps under 4 eV, HSE06 with the coupling was 0.2 eV narrower than measured on average, and it can be 1 eV narrower in an ionic crystal."], "structure": {"cell": {"a": 5.229, "c": 6.238}, "sites": [["Cs", "1a", 0, 0, 0], ["K", "1b", "1/3", "2/3", 0.4724], ["Se", "1c", "2/3", "1/3", 0.6684], ["S", "1c", "2/3", "1/3", 0.3032]], "relaxed_in": "r²SCAN+rVV10", "starting_structure": "a calculated one from the Alexandria database"}, "values": {"band_gap_eV": 2.17, "gap_type": "indirect", "valence_top_at": "Γ", "conduction_bottom_at": "A", "least_direct_gap_eV": 2.38, "least_direct_gap_at": "A", "band_gap_with_spin_orbit_eV": 2.1}, "ground_state": {"method": "r²SCAN+rVV10", "program": "dft", "energy_above_hull_meV_per_atom": 30, "band_gap_eV": 1.42, "magnetic_order": "none"}, "notes_on_the_results": {"notes": ["The gap with spin–orbit coupling is HSE06's, less the 0.07 eV that the coupling takes from the gap in r²SCAN on this structure."]}, "run_times": {"this_property": ["HSE06 single point with band energies (4 atoms, 5×5×5 k-mesh, bands at 6 k-points): 13 s on 16 vCPUs (AMD EPYC).", "r²SCAN single point, 2 runs (4 atoms): 3 s (100 k-points) and 9 s (288 k-points) on 4 vCPUs.", "r²SCAN single point with band energies, 3 runs (4 atoms, 100 k-points): from 5 s (bands at 78 k-points) to 8 s (bands at 30 k-points) on 4 vCPUs, summing to 19 s.", "r²SCAN+SOC single point with band energies (4 atoms, 100 k-points, with a search for the band edges over many further k-points): 11 s on 16 vCPUs (Intel Xeon).", "Together these used 8.5 vCPU-minutes.", "Of these, the runs added for a study of the band edges with spin–orbit coupling (methods run: r²SCAN, r²SCAN+SOC) used 5.0 vCPU-minutes.", "A calculation may also rest on runs that weren't added for it."]}}